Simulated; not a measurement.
{"formula": "LaMoO4F", "space_group": "C2/m", "property": "electric field gradients and quadrupole couplings", "method": {"name": "r²SCAN", "program": "dft", "known_error": "In our tests on 74 crystals, 83 quadrupole couplings of various elements lay typically 10% from the measured ones, and within 25% four times in five, though small ones can be far off."}, "notes": ["The gradients are for atoms at rest. Vzz is the tensor's principal value of largest size. A coupling is the size of eQVzz/h, for the isotope's tabulated quadrupole moment Q (Stone, IAEA, INDC(NDS)-0833, 2021). A site's number counts its element's sites in the structure's order.", "The remaining notes are on the crystal's structure and ground state.", "In a wide-gap oxide of Ti, V, Nb, Ta, Mo or W, the gap in r²SCAN is typically 0 to 15% below the measured edge of absorption, by our tests."], "caution": "Some of these results are doubtful; see the notes after them.", "structure": {"cell": {"a": 9.981, "b": 7.666, "c": 7.152, "beta": 107.79}, "sites": [["La", "4i", 0.2054, 0, 0.11], ["Mo", "4i", 0.3502, 0, 0.7251], ["F", "4i", 0.0127, 0, 0.8248], ["O", "4i", 0.268, 0, 0.4719], ["O", "4i", 0.467, 0, 0.2238], ["O", "8j", 0.2036, 0.3195, 0.1574]], "relaxed_in": "r²SCAN", "starting_structure": "a guess, made by putting other elements into a known structure and scaling its cell"}, "values": {"sites": {"La": {"Vzz_1e21_V_per_m2": -8.84, "asymmetry": 0.03, "Vzz_axis": "at 22° to its shortest bond (to F)", "isotope": "139La", "quadrupole_coupling_size_MHz": 44.0, "highest_NQR_line_MHz": 9.43}, "Mo": {"Vzz_1e21_V_per_m2": 6.91, "asymmetry": 0.41, "isotope": "95Mo", "quadrupole_coupling_size_MHz": 3.68, "highest_NQR_line_MHz": 1.07}, "F": {"Vzz_1e21_V_per_m2": 1.87, "asymmetry": 0.91}, "O1": {"Vzz_1e21_V_per_m2": -2.27, "asymmetry": 0.77, "isotope": "17O", "quadrupole_coupling_size_MHz": 1.41, "highest_NQR_line_MHz": 0.386}, "O2": {"Vzz_1e21_V_per_m2": -2.16, "asymmetry": 0.84, "isotope": "17O", "quadrupole_coupling_size_MHz": 1.34, "highest_NQR_line_MHz": 0.363}, "O3": {"Vzz_1e21_V_per_m2": -2.77, "asymmetry": 0.82, "isotope": "17O", "quadrupole_coupling_size_MHz": 1.72, "highest_NQR_line_MHz": 0.468}}}, "ground_state": {"method": "r²SCAN", "program": "dft", "energy_above_hull_meV_per_atom": 29, "magnetic_order": "none"}, "notes_on_the_results": {"notes": ["Where the asymmetry is near 1, Vzz's sign and axis say little.", "The remaining notes are on the crystal's structure and ground state.", "The crystal's relaxation moved far from the starting structure.", "Another structure of this formula, one built by analogy with a form of SmMoO₄F, in space group P2_1/c, lies 19 meV per atom below the crystal."]}, "run_times": {"this_property": ["r²SCAN single point with electric field gradients (14 atoms, 144 k-points): 37 s on 4 vCPUs (Intel Xeon)."]}}